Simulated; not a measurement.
{"formula": "Ba3CaSi2O8", "space_group": "P-3m1", "property": "Bader charges", "method": {"name": "r²SCAN, with Bader's analysis of the density", "program": "our DFT code", "known_error": "In our tests on over 100 crystals, our DFT code's and VASP's mean charges of an element differed by 0.01 e in the median, and by about 0.3 e at most, in perchlorates, where our DFT code's match a calculation with all the electrons."}, "notes": ["Sites are numbered by element in the order of the structure's list, and are given only where an element's atoms differ by 0.05 e or more.", "A Bader charge is not an oxidation state: in a salt it's usually smaller, and in an alloy it also counts how the atoms share the space.", "Our own script averages the atoms' charges, and gives any maximum of the density on a bond between two like atoms of a non-metal or metalloid to those atoms.", "The remaining notes are on the crystal's structure and ground state.", "The gap in r²SCAN is typically 20 to 30% too narrow, by our tests."], "structure": {"cell": {"a": 5.778, "c": 7.388}, "sites": [["Ba", "1a", 0, 0, 0], ["Ba", "2d", "1/3", "2/3", 0.3289], ["Ca", "1b", 0, 0, 0.5], ["Si", "2d", "1/3", "2/3", 0.7778], ["O", "2d", "1/3", "2/3", 0.9949], ["O", "6i", 0.1808, 0.8192, 0.6931]], "relaxed_in": "r²SCAN", "starting_structure": "a calculated one, made by putting other elements into a structure from the Materials Project or the Crystallography Open Database and relaxing it with the learned potential PET-OMat"}, "values": {"mean_charges_e": {"Ba": 1.6, "Ca": 1.59, "Si": 3.29, "O": -1.62}, "charges_of_unlike_sites_e": {"Ba1": 1.65, "Ba2": 1.58}, "mean_basin_volumes_Å3": {"Ba": 23.6, "Ca": 10.9, "Si": 2.8, "O": 15.8}}, "ground_state": {"method": "r²SCAN", "program": "our DFT code", "energy_above_hull_meV_per_atom": 0, "magnetic_order": "none"}, "run_times": {"this_property": ["Our DFT code, r²SCAN single point with Bader charges (14 atoms, 240 k-points): 14 s on 4 vCPUs (AMD EPYC)."]}}